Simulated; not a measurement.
{"formula": "Al2GeS", "space_group": "I-42d", "property": "infrared spectrum", "method": {"name": "r²SCAN, from the harmonic vibrations at Γ and the Born charges", "program": "dft", "known_error": "In our tests of r²SCAN on 200 measured infrared and Raman lines of 41 crystals, half of the frequencies were within 1.6% and nine in ten within 7%, soft ones worst, but no intensity was compared with a measurement."}, "notes": ["By symmetry, the optical modes are A1 + 3B1, seen in Raman spectra alone; 3B2 + 6E, seen in both Raman and infrared spectra; and 2A2, seen in neither.", "Only a few kinds of bond are examined in naming a mode's motion, so it may also stretch others.", "The lines are at their harmonic, transverse frequencies. Stability away from Γ wasn't calculated. Intensities are areas, averaged over directions and for a mole of the formula as it's written. A relative one has the largest as 100, and is null where symmetry forbids the line. Brackets give the direction of the field that is absorbed. Only the main shares of the kinetic energy are given.", "The remaining notes are on the crystal's structure and ground state.", "The gap in r²SCAN is typically 20 to 30% too narrow, by our tests."], "values": {"infrared_active_lines": 9, "strongest_line_cm-1": 340, "its_intensity_km_per_mol": 646, "total_intensity_km_per_mol": 1913, "highest_polar_longitudinal_frequency_cm-1": 428, "lines": [{"frequency_cm-1": 104, "symmetry": "E (⊥ c)", "relative_intensity": 0, "raman_active": true, "kinetic_energy": "Ge 63%, Al 32%"}, {"frequency_cm-1": 142, "symmetry": "E (⊥ c)", "relative_intensity": 0, "raman_active": true, "kinetic_energy": "Al 63%, S 21%, Ge 16%"}, {"frequency_cm-1": 146, "symmetry": "B1", "relative_intensity": null, "raman_active": true, "kinetic_energy": "Ge 64%, Al 30%"}, {"frequency_cm-1": 156, "symmetry": "B2 (∥ c)", "relative_intensity": 0, "raman_active": true, "kinetic_energy": "Al 42%, Ge 31%, S 27%"}, {"frequency_cm-1": 240, "symmetry": "E (⊥ c)", "relative_intensity": 8, "raman_active": true, "kinetic_energy": "S 67%, Ge 30%"}, {"frequency_cm-1": 257, "symmetry": "B1", "relative_intensity": null, "raman_active": true, "kinetic_energy": "S 90%", "motion": "stretches Al–S"}, {"frequency_cm-1": 290, "symmetry": "B2 (∥ c)", "relative_intensity": 53, "raman_active": true, "kinetic_energy": "S 52%, Al 47%", "motion": "stretches Al–S"}, {"frequency_cm-1": 302, "symmetry": "E (⊥ c)", "relative_intensity": 20, "raman_active": true, "kinetic_energy": "S 63%, Al 33%", "motion": "stretches Al–S"}, {"frequency_cm-1": 318, "symmetry": "A1", "relative_intensity": null, "raman_active": true, "kinetic_energy": "Al 100%"}, {"frequency_cm-1": 323, "symmetry": "A2", "relative_intensity": null, "raman_active": false, "kinetic_energy": "Al 100%", "motion": "stretches Al–S"}, {"frequency_cm-1": 324, "symmetry": "B1", "relative_intensity": null, "raman_active": true, "kinetic_energy": "Al 69%, Ge 26%", "motion": "stretches Al–Ge"}, {"frequency_cm-1": 340, "symmetry": "E (⊥ c)", "relative_intensity": 100, "raman_active": true, "kinetic_energy": "Al 61%, S 21%, Ge 18%", "motion": "stretches Al–S and Al–Ge"}, {"frequency_cm-1": 386, "symmetry": "E (⊥ c)", "relative_intensity": 67, "raman_active": true, "kinetic_energy": "Al 74%, Ge 24%", "motion": "stretches Al–Ge"}, {"frequency_cm-1": 394, "symmetry": "A2", "relative_intensity": null, "raman_active": false, "kinetic_energy": "Al 100%", "motion": "stretches Al–Ge"}, {"frequency_cm-1": 400, "symmetry": "B2 (∥ c)", "relative_intensity": 46, "raman_active": true, "kinetic_energy": "Al 77%, Ge 22%", "motion": "stretches Al–Ge"}]}, "structure": {"cell": {"a": 5.563, "c": 11.317}, "sites": [["Al", "8d", 0.2485, 0.25, 0.125], ["Ge", "4a", 0, 0, 0], ["S", "4b", 0, 0, 0.5]], "relaxed_in": "r²SCAN", "starting_structure": "a calculated one from the Alexandria database"}, "ground_state": {"method": "r²SCAN", "program": "dft", "energy_above_hull_meV_per_atom": 41, "magnetic_order": "none"}, "notes_on_the_results": {"notes": ["The Born charges, as means over directions and each element's atoms, are 2.22 for Al, −1.57 for Ge and −2.86 for S."]}, "run_times": {"this_property": ["r²SCAN DFPT Γ-point phonons, permittivity and Born charges with their ground state (8 atoms, 5×5×5 k-mesh, further k-points of its own for the field's response): 36 s on 4 vCPUs (AMD EPYC 9R45)."]}}